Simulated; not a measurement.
{"formula": "In3GaO6", "space_group": "R-3", "property": "Raman spectrum", "method": {"name": "harmonic modes at Γ, from force constants, Born charges and Raman tensors by perturbation theory in r²SCAN, with Placzek's formula for a powder's areas at 532 nm and 300 K, off resonance", "program": "The DFT code, with our own scripts for the modes, their symmetries and their areas", "known_error": "In our tests on 40 insulators, half of 110 measured Raman lines were met within 1.4%, and nine in ten within 7%; the line of largest area was the one that is measured strongest in 8 of 10 crystals (whose spectra we took from memory), and no efficiency was set against a measured one."}, "notes": ["Strongest means of largest area. Widths aren't calculated, and a narrow line may stand taller.", "Only a few kinds of bond are examined in naming a mode's motion, so it may also stretch others.", "The remaining notes are on the crystal's structure and ground state.", "The gap of an oxide of Zn, Cd, In or tetravalent Sn in r²SCAN is often half the real one."], "caution": "Some of these results are doubtful; see the notes after them.", "structure": {"cell": {"a": 8.94, "c": 10.578}, "sites": [["In", "18f", 0.0426, 0.2667, 0.2067], ["Ga", "3a", 0, 0, 0], ["Ga", "3b", 0, 0, 0.5], ["O", "18f", 0.0241, 0.2036, 0.4026], ["O", "18f", 0.0268, 0.185, 0.883]], "relaxed_in": "r²SCAN", "starting_structure": "a calculated one from the Alexandria database"}, "values": {"lines_allowed_by_symmetry": 18, "strongest_line_cm-1": 317, "strongest_line_percent_of_area": 18, "strongest_line_efficiency_1e-9_per_cm_per_sr": 25, "total_efficiency_1e-9_per_cm_per_sr": 140, "lines": [{"frequency_cm-1": 137, "symmetry": "Ag", "area_percent_of_strongest": "<1", "kinetic_energy_and_motion": "In 96%"}, {"frequency_cm-1": 141, "symmetry": "Eg", "area_percent_of_strongest": 7, "kinetic_energy_and_motion": "In 97%"}, {"frequency_cm-1": 151, "symmetry": "Ag", "area_percent_of_strongest": 30, "kinetic_energy_and_motion": "In 97%"}, {"frequency_cm-1": 180, "symmetry": "Eg", "area_percent_of_strongest": 10, "kinetic_energy_and_motion": "In 94%"}, {"frequency_cm-1": 210, "symmetry": "Ag", "area_percent_of_strongest": 17, "kinetic_energy_and_motion": "In 96%"}, {"frequency_cm-1": 238, "symmetry": "Eg", "area_percent_of_strongest": "<1", "kinetic_energy_and_motion": "In 97%"}, {"frequency_cm-1": 271, "symmetry": "Eg", "area_percent_of_strongest": 8, "kinetic_energy_and_motion": "O 96%"}, {"frequency_cm-1": 316, "symmetry": "Eg", "area_percent_of_strongest": 83, "kinetic_energy_and_motion": "O 98%"}, {"frequency_cm-1": 317, "symmetry": "Ag", "area_percent_of_strongest": 100, "kinetic_energy_and_motion": "O 99%"}, {"frequency_cm-1": 375, "symmetry": "Ag", "area_percent_of_strongest": 28, "kinetic_energy_and_motion": "O 99%"}, {"frequency_cm-1": 402, "symmetry": "Eg", "area_percent_of_strongest": 11, "kinetic_energy_and_motion": "O 97%"}, {"frequency_cm-1": 442, "symmetry": "Ag", "area_percent_of_strongest": 53, "kinetic_energy_and_motion": "O 96%"}, {"frequency_cm-1": 462, "symmetry": "Ag", "area_percent_of_strongest": 84, "kinetic_energy_and_motion": "O 97%"}, {"frequency_cm-1": 486, "symmetry": "Eg", "area_percent_of_strongest": 20, "kinetic_energy_and_motion": "O 99%; stretches Ga–O"}, {"frequency_cm-1": 544, "symmetry": "Eg", "area_percent_of_strongest": 37, "kinetic_energy_and_motion": "O 99%"}, {"frequency_cm-1": 591, "symmetry": "Eg", "area_percent_of_strongest": 15, "kinetic_energy_and_motion": "O 99%"}, {"frequency_cm-1": 648, "symmetry": "Ag", "area_percent_of_strongest": 37, "kinetic_energy_and_motion": "O 99%; stretches Ga–O"}, {"frequency_cm-1": 674, "symmetry": "Ag", "area_percent_of_strongest": 29, "kinetic_energy_and_motion": "O 99%; stretches Ga–O"}], "optical_modes_by_where_symmetry_allows_them": {"Raman": "9Ag + 9Eg", "infrared": "10Au + 10Eu"}, "mean_electronic_permittivity": 4.23}, "ground_state": {"method": "r²SCAN", "program": "dft", "energy_above_hull_meV_per_atom": 20, "magnetic_order": "none"}, "notes_on_the_results": {"notes": ["The line at 462 cm⁻¹ is 84% as strong as the strongest, so a small error could make them change places.", "A spectrum might not resolve the strongest and the line at 316.5 cm⁻¹. As one line, they would have an efficiency of 45.7 × 10⁻⁹ per cm and steradian, but only vibrations that symmetry makes equal count as one line here.", "In the vibration at 317 cm⁻¹, with the largest move of an atom taken as 0.1 Å, the first-order changes of length include +0.01 to +0.02 Å for Ga–O (1.98 to 2.01 Å long, and changing most at 2.01) and −0.06 to +0.09 Å for In–O (2.13 to 2.25 Å long, and changing most at 2.22).", "For the three strongest lines, the sites with at least 15% of the kinetic energy are: O1 (93%) in the Ag line at 317 cm⁻¹; O1 (75%) and O2 (22%) in the Ag line at 462 cm⁻¹; O1 (59%) and O2 (39%) in the Eg line at 316 cm⁻¹. An element's sites are numbered in the structure's order.", "With a least direct gap of only 2.11 eV in r²SCAN, the Raman strengths are rough, and in our test a gap of 1.2 eV gave ZnO the wrong strongest line. They grow fast as a gap narrows, so any error in the gap shows in them, and a laser of 2.33 eV that is near the real gap, or above it, gives other strengths, by resonance.", "A separate calculation of its harmonic spectrum, by frozen waves, found no imaginary mode at its own wavevectors."]}, "run_times": {"this_property": ["r²SCAN DFPT Γ-point phonons, permittivity and Born charges with their ground state (20 atoms, 54 k-points, further k-points of its own for the field's response): 79 s on 16 vCPUs (AMD EPYC).", "r²SCAN DFPT Raman tensors and χ⁽²⁾ with their ground state (20 atoms, 4×4×4 k-mesh, 6×6×6 k-mesh for the density and further k-points of its own for the field's response): 4.1 min on 16 vCPUs (AMD EPYC).", "Together these used 87 vCPU-minutes."]}}